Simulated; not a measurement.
{"formula": "Pu2RuPb", "space_group": "P4/mmm", "property": "orbital make-up of the electronic states", "method": {"name": "r²SCAN, with Löwdin's projections of the states", "program": "our DFT code", "known_error": "In our tests on 61 crystals, our DFT code and VASP agreed within 0.05 eV on a centre and 1 point on a share nine times in ten, but another choice of orbitals often changes a share by 10 to 60% of itself, and typically moves a centre by 0.1 eV, or by 0.3 for an early metal's d and 0.7 for a metal's p."}, "notes": ["Our DFT code projects the states on free atoms' orbitals, made orthogonal by Löwdin's method, and our own script averages over energy, so counts and shares are approximate.", "A shell's centre is the mean energy of the middle 80% of its filled states, over all its element's atoms, and its marks are the means around their 10% and 90% points. Its count includes its share of the bonds, so a formally empty shell has one too.", "Energies are from the Fermi level, and states are counted down to −12 eV, or −17 for Pu 6d, Pb 6s and Pb 6p. A shell may have gaps between its marks, so its centre is a mean and needn't be a level. Weight in a distant band can pull a mark far out, and the centre too.", "In reality the 5f states of Pu are much changed by spin–orbit coupling and by correlation, which are left out, so their figures are only a rough guide.", "Densities of states are of both spins, and are converged to about 5%, except beside narrow peaks and in dips. Those at the Fermi level are averaged over about 0.1 eV, so beside a steep edge they take in its tail.", "The rest of the states lies in shells that aren't named, such as most elements' outer s, or in no orbital, as between the atoms. Most metals' empty p shells aren't projected on, so their neighbours' counts and shares take in part of that weight.", "The d shell of Pu is wide enough to take in part of the neighbours' states, so its weight in the filled states and at the Fermi level can be too high.", "These states are calculated without spin–orbit coupling, which would split Pb 6p.", "The remaining notes are on the crystal's structure and ground state.", "A partly filled 5f shell has several states in r²SCAN, and a calculation can end in one that is up to 0.1 eV per atom above the lowest, with another gap and another ranking of the magnetic orders. In our tests, r²SCAN's volumes for metals with moments on plutonium ran from 6% too small to 10% too large.", "The ground state's moments on plutonium are the spins alone, without the orbital moments that spin–orbit coupling brings. The real moments on plutonium, and their order, may be quite different, and in many such metals they vanish.", "DFT can miss strong correlation in the 5f bands of plutonium, so the real states at the Fermi level may be quite different.", "r²SCAN can give a metal moments that are too large, or that the real one lacks, and can choose the wrong order."], "caution": "The crystal's structure or ground state is in some doubt; see the notes after the results.", "structure": {"cell": {"a": 3.318, "c": 8.736}, "sites": [["Pu", "2g", 0, 0, 0.2011], ["Ru", "1c", 0.5, 0.5, 0], ["Pb", "1d", 0.5, 0.5, 0.5]], "relaxed_in": "r²SCAN", "starting_structure": "a calculated one from the Open Quantum Materials Database"}, "values": {"filled_shells": {"Pu 6d": {"electrons_per_atom": 2.3, "centre_eV": -2.26, "lower_mark_eV": -5.4, "upper_mark_eV": -0.5}, "Pu 5f": {"electrons_per_atom": 5.3, "centre_eV": -1.29, "lower_mark_eV": -2.3, "upper_mark_eV": -0.4}, "Ru 4d": {"electrons_per_atom": 7.2, "centre_eV": -2.34, "lower_mark_eV": -3.4, "upper_mark_eV": -1.0}, "Pb 6s": {"electrons_per_atom": 1.4, "centre_eV": -8.51, "lower_mark_eV": -10.2, "upper_mark_eV": -4.4}, "Pb 6p": {"electrons_per_atom": 2.3, "centre_eV": -2.13, "lower_mark_eV": -5.5, "upper_mark_eV": -0.5}}, "states_at_the_fermi_level_per_eV_per_atom": 0.98, "mean_states_per_eV_per_atom_in_ranges_from_the_fermi_level": {"−1.5 to 0 eV": 1.81, "−0.3 to 0 eV": 1.01, "0 to 0.3 eV": 2.17, "0 to 1.5 eV": 1.26}, "shares_at_the_fermi_level_percent": {"Pu 5f": 68, "Pu 6d": 11, "Pb 6p": 8, "Ru 4d": 8, "Pb 6s": 1, "the rest": 3}, "states_at_the_fermi_level_per_eV_per_atom_of_its_element": {"Pu 6d": 0.23, "Pu 5f": 1.34, "Ru 4d": 0.32, "Pb 6s": 0.042, "Pb 6p": 0.33}}, "ground_state": {"method": "r²SCAN", "program": "our DFT code", "energy_above_hull_meV_per_atom": 46, "magnetic_order": "antiferromagnetic"}, "notes_on_the_results": {"notes": ["Within 1.5 eV of the Fermi level the density of states, per eV and atom and averaged over about 0.1 eV, is highest (3.21) at −1.40 eV. It stays above half of that from −2.73 to −0.98 eV, which reaches beyond those 1.5 eV. Within 1.5 eV of the Fermi level it is lowest (0.61) at +0.70 eV.", "The remaining notes are on the crystal's structure and ground state.", "In its magnetic order, a distortion strains the crystal by up to 1.4%, which is averaged out in the structure that is given."]}, "run_times": {"this_property": ["Our DFT code, r²SCAN single point with density of states (8 atoms, 396 k-points, 2,420-point k-mesh for the density of states, spin-polarised): 32 s on 16 vCPUs (AMD EPYC)."]}}